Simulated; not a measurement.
{"formula": "CaAl2O4", "space_group": "Pnma", "property": "orbital make-up of the electronic states", "method": {"name": "r²SCAN, with Löwdin's projections of the states", "program": "our DFT code", "known_error": "In our tests on 61 crystals, our DFT code and VASP agreed within 0.05 eV on a centre and 1 point on a share nine times in ten, but another choice of orbitals often changes a share by 10 to 60% of itself, and typically moves a centre by 0.1 eV, or by 0.3 for an early metal's d and 0.7 for a metal's p."}, "notes": ["Our DFT code projects the states on free atoms' orbitals, made orthogonal by Löwdin's method, and our own script averages over energy, so counts and shares are approximate.", "A shell's centre is the mean energy of the middle 80% of its filled states, over all its element's atoms, and its marks are the means around their 10% and 90% points. Its count includes its share of the bonds, so a formally empty shell has one too.", "What a shell has below the lowest energy that is counted, as in the 2s bands of N, O and F, is left out, so its count can be short.", "Energies are from the valence-band top, and states are counted down to −12 eV. A shell may have gaps between its marks, so its centre is a mean and needn't be a level. Weight in a distant band can pull a mark far out, and the centre too.", "The shares of the highest filled and the lowest empty state are means over any states that are degenerate with them. Those within 0.3 eV can differ, since a flatter band nearby can outweigh that state.", "The rest of the states lies in shells that aren't named, such as most elements' outer s, or in no orbital, as between the atoms. Most metals' empty p shells aren't projected on, so their neighbours' counts and shares take in part of that weight.", "The empty d shell of Ca is projected on for the shares, and not for the counts.", "The d shell of Ca is wide enough to take in part of the neighbours' states, so its weight in the filled states can be too high.", "The remaining notes are on the crystal's structure and ground state.", "The measured crystal that matches it was made under high pressure, and may be only metastable at normal pressure.", "A real form can lie above another if it is made at high pressure or temperature. DFT can also misrank two forms, as r²SCAN puts rutile above anatase, and hcp Co above bcc.", "The gap in r²SCAN is typically 20 to 30% too narrow, by our tests."], "caution": "The crystal's structure or ground state is in some doubt; see the notes after the results.", "values": {"filled_shells": {"Al 3p": {"electrons_per_atom": 0.7, "centre_eV": -3.52, "lower_mark_eV": -5.1, "upper_mark_eV": -1.7}, "O 2p": {"electrons_per_atom": 5.2, "centre_eV": -2.33, "lower_mark_eV": -5.0, "upper_mark_eV": -0.6}}, "shares_within_0.3_eV_of_the_valence_band_top_percent": {"O 2p": 95, "Ca 3d": 2, "Al 3p": 1, "the rest": 2}, "shares_within_0.3_eV_of_the_conduction_band_bottom_percent": {"Ca 3d": 87, "O 2p": 5, "Al 3p": 2, "the rest": 7}, "shares_of_the_highest_filled_state_percent": {"O 2p": 97, "Ca 3d": 1, "the rest": 2}, "shares_of_the_lowest_empty_state_percent": {"Ca 3d": 86, "O 2p": 4, "Al 3p": 2, "the rest": 8}}, "structure": {"cell": {"a": 8.906, "b": 2.867, "c": 10.312}, "sites": [["Ca", "4c", 0.2421, 0.25, 0.1559], ["Al", "4c", 0.0617, 0.25, 0.3891], ["Al", "4c", 0.0814, 0.25, 0.8973], ["O", "4c", 0.0774, 0.25, 0.5719], ["O", "4c", 0.2967, 0.25, 0.8466], ["O", "4c", 0.3857, 0.25, 0.5196], ["O", "4c", 0.4738, 0.25, 0.2845]], "relaxed_in": "r²SCAN", "starting_structure": "a measured one from the Crystallography Open Database"}, "ground_state": {"method": "r²SCAN", "program": "our DFT code", "energy_above_hull_meV_per_atom": 31, "magnetic_order": "none"}, "notes_on_the_results": {"notes": ["The remaining notes are on the crystal's structure and ground state.", "The crystal lies 31 meV per atom above another structure of this formula, one from the Materials Project in space group P2_1/m."]}, "run_times": {"this_property": ["Our DFT code, r²SCAN single point with density of states, 2 runs (28 atoms, 81 k-points, 798-point k-mesh for the density of states): 17 to 48 s each on 16 vCPUs (AMD EPYC).", "Of these, the runs added for the analysis of the shells used 4.5 vCPU-minutes.", "Of these, the runs added for the analysis of the band edges used 13 vCPU-minutes."]}}